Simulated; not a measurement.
{"material": "amorphous SiO₂/largely crystalline HfO₂ with an oxide layer of 75% Ba and 25% Nb", "family": "dipole layers between amorphous silica and largely crystalline hafnia", "design": {"dopant": "Nb", "codopant": "Ba", "share": 75}, "added_cations_1e14_per_cm2": {"Ba": 5.44, "Nb": 1.81}, "method": "Learned potentials made this structure. NEP89 quenched the two films, and PET-MAD relaxed them, and then, with every mass set to 25 u, melted the middle of the stack at 5000 K, held it at 3200 K for 4.5 ps, cooled it to 1400 K in 9 ps and then to 100 K, and relaxed it. r²SCAN at 500 eV (PAW, Γ point, dipole correction) then relaxed it for up to 12 steps, towards 0.12 eV/Å. Atoms tagged 0 stayed where the potentials put them, and those tagged 2 moved as one body. The undoped stacks' and crystalline oxides' values were calculated beforehand in the DFT code, with the same PAW files. A threshold shift is the vacuum step of a blank, which is the same stack with a layer of HfO₂, less this stack's.", "check_against_measurements": "This method missed its check: for six elements, differences between mean shifts were 0.32 V off, where 0.25 was allowed and predicting no change gives 0.44. That supports a large change's direction, and not its size. The other quantities are unchecked. No measured shift was compared for Ba. No measured shift was compared for Nb.", "limits": "There is no silicon channel, gate metal or fixed charge, and the layer was put at the interface by hand. The potentials have no explicit long-range electrostatics. PET-MAD's energies favour large dipoles more than r²SCAN's do, so it probably exaggerates differences between layers. The slab's free faces can set its gap. The melt's height is fixed by an assumed volume for each oxide, which the added thickness mostly repeats.", "note": "This is one small glass. Its step scatters from glass to glass by 0.6 to 1.2 V, depending on the layer, so only the mean of many is a prediction. A state's shares are as the DFT code divides it among the atoms, and another division would give other shares.", "zero_of_the_shifts": "The blank only adds HfO₂ to HfO₂, which should shift nothing, yet its vacuum step lies 0.26 ± 0.05 V from that of the stack with no layer, for an unknown cause. So the zero of these shifts is unsure by about that much, and those from the blank were mostly more negative than the measured ones.", "threshold_shift_of_all_cells_V": {"mean": -1.18, "standard_error": 0.075, "cells": 127, "mean_from_the_stack_with_no_layer": -0.92}, "r2SCAN": {"vacuum_step_hafnia_less_silica_eV": -0.085, "slab_gap_eV": 3.978, "highest_filled_state_shares": {"O": 0.95, "Si": 0.0, "Hf": 0.05, "Ba": 0.0, "Nb": 0.0}, "lowest_empty_state_shares": {"O": 0.63, "Si": 0.1, "Hf": 0.03, "Ba": 0.2, "Nb": 0.04}, "threshold_shift_V": -1.465, "largest_force_left_eV_per_angstrom": 0.753, "dopants": {"Ba": {"effective_coordination_number": 5.33, "oxygen_bond_angstrom": 2.668, "share_of_its_oxygens_on_Si": 0.52, "share_of_its_oxygens_on_Hf": 0.45}, "Nb": {"effective_coordination_number": 3.99, "oxygen_bond_angstrom": 1.869, "share_of_its_oxygens_on_Si": 0.22, "share_of_its_oxygens_on_Hf": 0.33}}, "Si_O_Si_bridges": 43, "oxygens_on_one_Si": 10, "O_O_bonds": 0}, "structure_from_the_learned_potentials": {"cell_angstrom": [10.5, 10.5, 30.0], "elements": "O O Si O O O O O O O Si O O O Si Si O O Si Si O O Si Si O O Si O Si Si O Si Si Si Si Si O Si Si O Si O Si O O O O O Si O O O O O O Si O O O O O O O Si O O Si O O O O O Hf O O Hf O O O O O Hf Hf Hf O Hf O O O O Hf O O O Hf O O Hf Hf O O O O O O O Hf O O O Hf Hf Hf O O O O O O O O Hf O O O Hf Hf Hf O Hf O Hf O O Hf O O O O Hf Hf Hf O O Ba Ba O Ba O O O O Nb O Ba O O Nb Ba Ba O O O", "tags": "0101110100101101000010010111110001110000000001010000111101111101111110002112122122111122222122111122112112122111211221212211211212222112112212211111111111111111111", "positions_angstrom": [[8.918, 8.432, 8.517], [3.165, 0.454, 12.24], [9.775, 1.052, 7.283], [8.011, 10.156, 10.272], [9.965, 8.267, 11.03], [5.634, 0.354, 11.249], [4.837, 8.443, 8.115], [1.7, 6.735, 11.027], [6.283, 1.078, 8.731], [0.777, 1.049, 6.696], [4.945, 7.672, 13.565], [5.702, 6.305, 5.686], [0.774, 0.208, 11.066], [4.816, 6.639, 10.103], [7.134, 6.383, 6.559], [1.586, 0.012, 12.447], [3.78, 4.45, 5.431], [2.109, 9.531, 5.571], [1.842, 8.138, 6.412], [5.511, 2.351, 8.085], [6.186, 8.331, 14.319], [2.535, 3.349, 7.385], [4.111, 5.93, 6.082], [7.808, 3.859, 10.508], [6.579, 3.515, 7.862], [0.179, 6.932, 13.281], [0.461, 1.397, 10.06], [3.695, 4.966, 11.703], [0.695, 7.676, 11.951], [8.572, 8.586, 10.106], [4.159, 5.885, 7.706], [8.142, 3.76, 7.584], [2.794, 3.078, 8.954], [10.216, 3.626, 12.099], [2.204, 5.202, 11.044], [10.375, 4.04, 17.627], [8.94, 2.442, 6.984], [2.239, 0.499, 6.269], [9.228, 8.556, 6.926], [8.087, 7.658, 6.157], [5.133, 6.892, 8.549], [8.111, 5.044, 6.559], [3.501, 2.99, 6.121], [4.367, 2.756, 9.154], [4.866, 2.257, 6.611], [10.272, 2.556, 10.915], [2.849, 6.98, 5.763], [6.395, 4.656, 10.847], [3.508, 9.333, 8.444], [3.264, 0.193, 7.55], [6.653, 6.576, 8.101], [2.259, 8.384, 7.981], [7.498, 7.618, 10.737], [7.932, 2.171, 15.332], [1.141, 4.442, 12.029], [4.229, 10.014, 11.432], [0.204, 7.961, 6.469], [2.27, 4.457, 9.634], [7.427, 2.28, 10.711], [5.541, 6.347, 12.711], [4.48, 8.733, 12.385], [1.616, 8.884, 12.575], [8.663, 4.085, 9.095], [6.888, 0.799, 10.239], [3.564, 9.666, 10.011], [8.83, 4.437, 11.684], [5.163, 5.623, 11.303], [1.892, 1.877, 9.495], [0.336, 5.095, 18.858], [9.102, 10.183, 6.674], [2.8, 1.732, 5.338], [9.939, 0.973, 8.903], [10.462, 8.028, 24.235], [1.64, 2.641, 20.712], [6.842, 5.092, 19.07], [6.962, 2.78, 24.238], [1.704, 5.221, 20.976], [1.715, 4.073, 24.609], [3.462, 1.305, 22.848], [3.787, 7.125, 14.58], [10.46, 9.279, 22.652], [3.462, 2.778, 24.235], [5.16, 1.276, 19.266], [0.098, 9.17, 20.465], [1.84, 7.94, 20.589], [5.295, 6.461, 19.349], [8.712, 1.634, 24.662], [3.462, 6.556, 22.85], [6.963, 6.555, 22.849], [8.71, 9.323, 24.61], [8.712, 5.442, 23.137], [3.682, 2.088, 14.927], [10.463, 6.557, 22.846], [1.711, 1.632, 24.66], [1.749, 1.255, 19.175], [5.287, 6.46, 17.22], [3.459, 2.549, 18.93], [10.463, 3.746, 20.585], [3.462, 8.029, 24.237], [5.212, 1.632, 24.661], [1.759, 10.46, 20.993], [8.721, 9.928, 20.871], [10.461, 1.306, 22.849], [0.685, 3.969, 16.303], [7.305, 7.558, 19.34], [5.212, 6.882, 24.662], [3.831, 7.643, 16.656], [6.961, 9.278, 22.653], [10.461, 4.03, 22.655], [5.16, 10.478, 21.019], [6.837, 9.175, 20.498], [8.716, 6.142, 19.094], [6.963, 8.028, 24.236], [5.169, 2.645, 20.839], [10.196, 7.555, 19.242], [5.208, 4.073, 24.61], [8.708, 4.075, 24.612], [2.04, 6.888, 17.002], [6.962, 1.306, 22.85], [10.13, 3.106, 13.593], [8.714, 6.882, 24.662], [5.212, 0.192, 23.137], [0.294, 10.341, 18.91], [0.015, 2.703, 18.6], [3.462, 4.029, 22.652], [3.442, 3.847, 20.531], [6.938, 3.648, 20.526], [1.711, 0.193, 23.134], [5.197, 5.178, 21.012], [5.212, 5.443, 23.137], [5.211, 9.323, 24.61], [8.71, 0.194, 23.137], [6.962, 4.028, 22.654], [8.865, 4.695, 17.524], [3.506, 9.147, 20.488], [1.71, 9.323, 24.608], [3.425, 0.014, 18.977], [8.856, 5.33, 20.885], [3.462, 9.277, 22.652], [10.462, 2.779, 24.238], [1.854, 6.537, 19.158], [1.711, 5.443, 23.137], [1.711, 6.882, 24.662], [3.573, 9.597, 15.946], [2.124, 4.622, 14.585], [6.084, 0.445, 14.207], [9.608, 0.073, 15.732], [8.62, 0.885, 18.022], [1.812, 1.222, 17.082], [3.653, 7.863, 18.759], [3.502, 5.319, 19.106], [5.171, 7.929, 20.762], [9.371, 1.369, 14.417], [0.889, 0.61, 13.745], [8.131, 6.953, 12.978], [5.151, 1.346, 17.1], [6.509, 10.236, 18.901], [3.479, 0.986, 16.356], [0.88, 8.913, 15.353], [6.377, 3.9, 16.749], [8.399, 0.501, 13.196], [6.742, 2.497, 18.851], [8.748, 2.753, 20.716]]}, "structure_after_r2SCAN": {"cell_angstrom": [10.5, 10.5, 30.0], "elements": "O O Si O O O O O O O Si O O O Si Si O O Si Si O O Si Si O O Si O Si Si O Si Si Si Si Si O Si Si O Si O Si O O O O O Si O O O O O O Si O O O O O O O Si O O Si O O O O O Hf O O Hf O O O O O Hf Hf Hf O Hf O O O O Hf O O O Hf O O Hf Hf O O O O O O O Hf O O O Hf Hf Hf O O O O O O O O Hf O O O Hf Hf Hf O Hf O Hf O O Hf O O O O Hf Hf Hf O O Ba Ba O Ba O O O O Nb O Ba O O Nb Ba Ba O O O", "tags": "0101110100101101000010010111110001110000000001010000111101111101111110002112122122111122222122111122112112122111211221212211211212222112112212211111111111111111111", "positions_angstrom": [[8.918, 8.432, 8.517], [3.256, 0.592, 12.092], [9.775, 1.052, 7.283], [8.072, 10.203, 10.247], [10.094, 8.378, 10.865], [5.728, 0.391, 11.232], [4.837, 8.443, 8.115], [1.748, 6.727, 10.938], [6.283, 1.078, 8.731], [0.777, 1.049, 6.696], [5.006, 7.725, 13.579], [5.702, 6.305, 5.686], [0.69, 0.442, 11.222], [4.848, 6.647, 10.106], [7.134, 6.383, 6.559], [1.733, 0.057, 12.386], [3.78, 4.45, 5.431], [2.109, 9.531, 5.571], [1.842, 8.138, 6.412], [5.511, 2.351, 8.085], [6.259, 8.265, 14.41], [2.535, 3.349, 7.385], [4.111, 5.93, 6.082], [7.85, 3.884, 10.539], [6.579, 3.515, 7.862], [0.241, 7.108, 13.146], [0.478, 1.471, 10.023], [3.742, 4.962, 11.715], [0.782, 7.755, 11.796], [8.63, 8.633, 10.1], [4.159, 5.885, 7.706], [8.142, 3.76, 7.584], [2.794, 3.078, 8.954], [10.271, 3.586, 12.048], [2.234, 5.202, 11.088], [11.025, 4.445, 17.597], [8.94, 2.442, 6.984], [2.239, 0.499, 6.269], [9.228, 8.556, 6.926], [8.087, 7.658, 6.157], [5.133, 6.892, 8.549], [8.111, 5.044, 6.559], [3.501, 2.99, 6.121], [4.367, 2.756, 9.154], [4.866, 2.257, 6.611], [10.372, 2.793, 10.664], [2.849, 6.98, 5.763], [6.429, 4.664, 10.863], [3.508, 9.333, 8.444], [3.264, 0.193, 7.55], [6.653, 6.576, 8.101], [2.259, 8.384, 7.981], [7.577, 7.686, 10.784], [8.375, 1.867, 15.234], [1.161, 4.478, 12.093], [4.324, 10.072, 11.405], [0.204, 7.961, 6.469], [2.276, 4.414, 9.689], [7.495, 2.29, 10.724], [5.578, 6.426, 12.69], [4.612, 8.87, 12.446], [1.79, 8.941, 12.316], [8.663, 4.085, 9.095], [6.947, 0.833, 10.211], [3.632, 9.652, 10.009], [8.856, 4.398, 11.756], [5.203, 5.645, 11.317], [1.936, 1.812, 9.433], [0.955, 5.479, 18.853], [9.102, 10.183, 6.674], [2.8, 1.732, 5.338], [9.939, 0.973, 8.903], [11.145, 8.446, 24.217], [2.292, 3.051, 20.693], [7.519, 5.455, 19.051], [7.645, 3.198, 24.219], [2.349, 5.619, 20.977], [2.398, 4.492, 24.591], [4.145, 1.723, 22.829], [3.827, 7.307, 14.593], [11.143, 9.698, 22.633], [4.145, 3.197, 24.217], [5.86, 1.684, 19.272], [0.783, 9.586, 20.461], [2.532, 8.373, 20.59], [5.965, 6.833, 19.339], [9.395, 2.053, 24.643], [4.145, 6.974, 22.831], [7.646, 6.973, 22.831], [9.393, 9.742, 24.591], [9.395, 5.861, 23.118], [4.299, 1.839, 14.895], [11.146, 6.976, 22.827], [2.394, 2.051, 24.641], [2.396, 1.687, 19.157], [5.905, 6.637, 17.193], [4.146, 2.922, 18.98], [11.116, 4.143, 20.584], [4.145, 8.447, 24.218], [5.894, 2.051, 24.643], [2.481, 10.892, 20.95], [9.393, 10.316, 20.831], [11.144, 1.724, 22.83], [1.266, 4.361, 16.233], [7.958, 7.934, 19.315], [5.896, 7.301, 24.643], [4.384, 7.757, 16.662], [7.644, 9.697, 22.634], [11.144, 4.448, 22.637], [5.814, 10.883, 20.984], [7.507, 9.553, 20.481], [9.364, 6.529, 19.078], [7.646, 8.446, 24.218], [5.875, 3.052, 20.844], [10.838, 7.939, 19.322], [5.891, 4.492, 24.592], [9.391, 4.493, 24.593], [2.547, 7.222, 17.171], [7.645, 1.724, 22.831], [10.296, 2.745, 13.381], [9.397, 7.301, 24.643], [5.895, 0.611, 23.118], [0.977, 10.754, 18.906], [0.665, 3.094, 18.554], [4.145, 4.447, 22.633], [4.127, 4.24, 20.54], [7.638, 4.044, 20.532], [2.394, 0.612, 23.116], [5.882, 5.584, 20.996], [5.895, 5.862, 23.119], [5.894, 9.741, 24.591], [9.393, 0.612, 23.118], [7.644, 4.446, 22.635], [9.518, 5.112, 17.464], [4.191, 9.547, 20.43], [2.393, 9.742, 24.589], [4.082, 0.399, 18.834], [9.5, 5.713, 20.87], [4.145, 9.696, 22.634], [11.145, 3.197, 24.219], [2.478, 6.909, 19.227], [2.394, 5.862, 23.119], [2.394, 7.301, 24.643], [4.235, 9.711, 16.101], [2.26, 3.271, 14.354], [6.416, 0.343, 14.158], [10.246, -0.085, 15.869], [9.287, 1.163, 17.994], [2.515, 1.689, 17.03], [4.368, 8.221, 18.719], [4.147, 5.7, 19.134], [5.835, 8.327, 20.748], [9.748, 0.918, 14.418], [1.316, 0.573, 13.836], [8.232, 7.212, 13.067], [5.797, 1.723, 17.119], [7.162, 10.6, 18.885], [4.152, 1.058, 16.56], [1.361, 8.454, 15.198], [7.048, 4.199, 16.771], [8.829, -0.294, 13.411], [7.457, 2.855, 18.856], [9.431, 3.126, 20.726]]}, "run_times": ["melt and quench of 2 cells with the learned potential PET-MAD, 64 runs (163 atoms): 2,901 to 10,385 s each on 4 vCPUs (AMD EPYC, Intel Xeon).", "r²SCAN relaxation, 127 runs (163 atoms): 127 to 1,508 s each on 16 vCPUs (AMD EPYC, Intel Xeon).", "HSE06 single point, 4 runs (163 atoms): 476 to 915 s each on 16 vCPUs (AMD EPYC, Intel Xeon)."]}